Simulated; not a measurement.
{"film": "amorphous In–Ga–Zn oxide (In:Ga:Zn = 1:1:2)", "defect": "one added H", "method": "Plane-wave PAW DFT in VASP 6.6.1, with the potentials In_d, Ga_d_GW, Zn, O and H, at 450 eV, in a periodic amorphous cell of about 72 metal atoms, made self-consistent at the one k-point (¼, ¼, ¼). Each run begins with a rough one in PBEsol, which in a charged cell gives a BRMIX warning, as it starts from neutral atoms. Every run is a single point at a structure that r²SCAN relaxed in our DFT code, in a cell that a learned potential had quenched. A defect's structure is a minimum from a search about one site. It needn't be the lowest there, nor its charge the stable one. The cell has one defect for about 100 O, and a uniform background cancels any charge. Its O are matched to the perfect film's by the least movement, which also names any vacant site, and a distance from the defect is from the nearest of that site and its H. The O K edge is the absorption of X-rays by one O's 1s electron, in the dipole approximation, as the mean of three polarisations. The cell is made self-consistent, without spin, with a whole 1s electron or half of one taken from that O and from the cell, in the meta-GGA r²SCAN or LAK. With that density held, the empty levels are found at four special k-points. A line's energy is its level, plus the cost in total energy of the whole hole in the same functional, plus one constant for each method, which puts crystalline ZnO's highest peak at 537.6 eV, the median of seven published spectra, which span 1.1 eV. Lines are Gaussians, 1 eV wide at half height, and there are no vibrations or excitations of a second electron. Everything is for 528 to 548 eV. The edge is where the cross-section first reaches 0.25 Mb, the mean energy is weighted by it, and a peak is a maximum that stands out by 3% of the highest. An initial-state shift is the depth of r²SCAN's 1s level with no hole, less the mean in the perfect cell. For that, the levels of the half of the atoms that lie furthest from the defect are aligned with the perfect cell's. The O is the hydroxyl's, or at a vacancy the one within 4 Å whose level the vacancy changes most, up or down. It's compared with the O at the same site of the perfect film. A film's spectrum would be the mean over all its O. The initial-state shifts aren't corrected for the charged defect's periodic images or background. In, Ga and Zn count as bonded to O within 2.65, 2.35 and 2.5 Å, and to H within 2.45, 2.2 and 2.25, and H to O within 1.3.", "film's_making": "The film is modelled by 8 cubic, periodic and stoichiometric cells of 162 atoms, with no surface and no hydrogen of their own. A learned potential cooled each from a melt, at 30 K/ps from 1,900 to 700 K, at no pressure. Most compositions were cooled more slowly, but those like this one then tend to crystallise. r²SCAN relaxed the cells to zero pressure, though a cube keeps a shear stress of about 1 GPa, and aged them: it put a vacancy (neutral, and +2) or a proton at each O, or a hydride beside each metal atom, relaxed, undid that and relaxed again, and kept any form that was over 0.04 eV lower with no O–O or metal–metal bond. A wider search can still find lower ones. A sputtered or ALD film isn't made so, and its structure may differ.", "known_errors": "At three sites in r²SCAN with a whole hole, a 3×3×3 mesh in place of the four k-points changed the cross-section by 1% on average, and moved the edge and peaks by at most 0.1 eV, though a faint peak can come or go. No larger cell was tried, and no second code has repeated a spectrum.", "lab_check": "Six measured peaks of crystalline β-Ga₂O₃, In₂O₃ and Mg(OH)₂ were compared with our nearest ones. On the scale that we had fixed beforehand, from the highest peaks of ZnO and MgO, r²SCAN's with a whole hole were 1.0 eV off on average, or 30% of the peaks' spacing, which misses our bar of 15%. That matched different peaks of MgO, so after seeing the spectra we set the scale here on ZnO alone. On it the miss is 0.5 eV (15%) with a whole hole in either functional, which is no fresh test. Half a hole does as well on the oxides, but gives no separate first peak in the hydroxide. The heights weren't checked, and we found no measured spectrum of a film like these or of a defect.", "series": "O K edges: added H atoms in amorphous In–Ga–Zn oxide (In:Ga:Zn = 1:1:2)", "cell": {"name": "cell 3, site 109", "atoms_with_no_defect": "In18 Ga18 Zn36 O90", "side_Å": 12.61, "film's_density_g/cm³": 5.67}, "charge": "+1", "hydrogen_is": "a hydroxyl", "atoms_within_4_Å_of_the_defect_or_described_below,_by_their_numbers_in_this_cell,_xyz_in_Å": "H 162: 0.00 0.00 0.00; O 111: 0.29 0.15 0.93; O 74: -0.25 -0.84 -1.74; Zn 46: 0.47 -1.91 1.09; Zn 60: -1.32 0.98 1.85; Zn 50: 0.54 0.79 -2.33; O 117: 2.07 1.20 -1.22; In 14: 2.04 1.59 0.79; O 112: -1.17 -2.59 0.35; Zn 67: 1.30 -2.22 -1.64; O 155: -2.67 -0.35 1.61; O 157: 2.12 -2.41 0.15; O 144: -2.27 2.26 0.52; Ga 25: -1.93 -1.16 -2.44; O 109: -0.62 2.39 -2.42; O 129: 0.43 3.28 1.04; Zn 65: -3.32 0.95 -0.50; O 80: -3.22 -0.86 -1.16; In 7: -0.94 3.43 -0.62; Ga 31: -2.64 -2.24 1.40; Zn 68: -1.28 -3.55 -1.30", "O": "atom 111", "is": "a hydroxyl's O", "neighbours_(and_how_many_O_each_metal_has)": "Zn at 2.03 Å (4 O), Zn at 2.07 Å (4 O), In at 2.27 Å (6 O); H at 0.988 Å", "from_the_defect_Å": 0.99, "in_the_perfect_film": "Zn at 1.91 Å (4 O), Zn at 1.93 Å (4 O), In at 2.09 Å (6 O)", "moved_from_there_Å": 0.52, "initial-state_shift_in_r²SCAN_eV": 1.07, "of_which_the_change_from_the_perfect_film_eV": 1.74, "absorption_in_the_perfect_film": {"cross-section_in_Mb_at_every_0.5_eV_from_528_eV": {"r²SCAN, whole hole": "0.00 0.00 0.00 0.00 0.01 0.04 0.08 0.15 0.30 0.53 0.76 0.93 1.02 1.03 0.98 0.88 0.76 0.69 0.71 0.72 0.65 0.57 0.56 0.54 0.54 0.51 0.44 0.39 0.35 0.30 0.27 0.26 0.26 0.26 0.28 0.28 0.29 0.32 0.34 0.37 0.36", "r²SCAN, half a hole": "0.00 0.00 0.00 0.02 0.04 0.07 0.12 0.21 0.34 0.48 0.65 0.83 0.94 1.04 1.07 0.99 0.89 0.92 0.98 0.92 0.82 0.75 0.71 0.73 0.74 0.67 0.58 0.51 0.44 0.38 0.34 0.31 0.30 0.31 0.31 0.31 0.33 0.35 0.38 0.38 0.37", "LAK, whole hole": "0.00 0.00 0.00 0.00 0.02 0.04 0.08 0.16 0.33 0.57 0.80 0.97 1.04 1.04 0.95 0.84 0.73 0.66 0.68 0.69 0.60 0.54 0.53 0.51 0.51 0.49 0.42 0.37 0.33 0.29 0.27 0.26 0.25 0.25 0.27 0.28 0.28 0.30 0.34 0.37 0.36"}, "peaks_in_eV_(and_Mb)": {"r²SCAN, whole hole": "534.4 (1.03), 537.3 (0.73)", "r²SCAN, half a hole": "534.9 (1.08), 537.0 (0.98), 539.8 (0.75)", "LAK, whole hole": "534.2 (1.05), 537.3 (0.69)"}, "edge_eV": {"r²SCAN, whole hole": 531.88, "r²SCAN, half a hole": 531.66, "LAK, whole hole": 531.8}, "mean_energy_eV": {"r²SCAN, whole hole": 538.12, "r²SCAN, half a hole": 538.3, "LAK, whole hole": 538.02}}, "absorption_with_the_defect": {"cross-section_in_Mb_at_every_0.5_eV_from_528_eV": {"r²SCAN, whole hole": "0.00 0.00 0.00 0.00 0.00 0.00 0.00 0.00 0.01 0.02 0.06 0.12 0.26 0.54 0.92 1.21 1.32 1.33 1.26 1.22 1.24 1.10 0.93 0.87 0.79 0.65 0.55 0.48 0.44 0.46 0.45 0.38 0.35 0.35 0.34 0.30 0.27 0.26 0.28 0.28 0.26", "r²SCAN, half a hole": "0.00 0.00 0.00 0.00 0.00 0.00 0.00 0.00 0.02 0.05 0.08 0.14 0.26 0.43 0.62 0.80 0.95 1.07 1.07 1.10 1.17 1.20 1.25 1.29 1.21 1.07 0.91 0.76 0.70 0.66 0.58 0.51 0.51 0.51 0.46 0.39 0.34 0.34 0.33 0.29 0.30", "LAK, whole hole": "0.00 0.00 0.00 0.00 0.00 0.00 0.00 0.00 0.00 0.02 0.05 0.11 0.24 0.52 0.92 1.26 1.39 1.36 1.26 1.19 1.20 1.08 0.90 0.81 0.76 0.63 0.54 0.48 0.43 0.44 0.44 0.39 0.34 0.34 0.33 0.31 0.28 0.26 0.27 0.28 0.26"}, "peaks_in_eV_(and_Mb)": {"r²SCAN, whole hole": "536.2 (1.33)", "r²SCAN, half a hole": "539.4 (1.29)", "LAK, whole hole": "536.1 (1.39)"}, "edge_eV": {"r²SCAN, whole hole": 533.97, "r²SCAN, half a hole": 533.97, "LAK, whole hole": 534.02}, "mean_energy_eV": {"r²SCAN, whole hole": 539.11, "r²SCAN, half a hole": 539.8, "LAK, whole hole": 539.08}}, "change_from_the_perfect_film_eV": {"edge": {"r²SCAN, whole hole": 2.09, "r²SCAN, half a hole": 2.31, "LAK, whole hole": 2.21}, "mean energy": {"r²SCAN, whole hole": 0.99, "r²SCAN, half a hole": 1.51, "LAK, whole hole": 1.06}}, "run_times": ["r²SCAN ground state, with core levels and field gradients, in VASP, 2 runs (162 to 163 atoms): 491 to 593 s each on 16 vCPUs (AMD EPYC, Intel Xeon).", "r²SCAN single point with a core hole, and its absorption at that density, in VASP, 2 runs (162 to 163 atoms): 1,886 to 2,434 s each on 16 vCPUs (AMD EPYC, Intel Xeon).", "r²SCAN single point with half a core hole, and its absorption at that density, in VASP, 2 runs (162 to 163 atoms): 2,023 to 2,238 s each on 16 vCPUs (AMD EPYC, Intel Xeon).", "LAK single point with a core hole, and its absorption at that density, in VASP, 2 runs (162 to 163 atoms): 1,976 to 2,058 s each on 16 vCPUs (Intel Xeon).", "LAK ground state, with core levels and field gradients, in VASP, 2 runs (162 to 163 atoms): 764 to 1,077 s each on 16 vCPUs (AMD EPYC, Intel Xeon)."]}